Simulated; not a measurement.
{"formula": "Pb2BrF3", "space_group": "C2/m", "property": "orbital make-up of the electronic states", "method": {"name": "r²SCAN, with Löwdin's projections of the states", "program": "our DFT code", "known_error": "In our tests on 61 crystals, our DFT code and VASP agreed within 0.05 eV on a centre and 1 point on a share nine times in ten, but another choice of orbitals often changes a share by 10 to 60% of itself, and typically moves a centre by 0.1 eV, or by 0.3 for an early metal's d and 0.7 for a metal's p."}, "notes": ["Our DFT code projects the states on free atoms' orbitals, made orthogonal by Löwdin's method, and our own script averages over energy, so counts and shares are approximate.", "A shell's centre is the mean energy of the middle 80% of its filled states, over all its element's atoms, and its marks are the means around their 10% and 90% points. Its count includes its share of the bonds, so a formally empty shell has one too.", "What a shell has below the lowest energy that is counted, as in the 2s bands of N, O and F, is left out, so its count can be short.", "Energies are from the valence-band top, and states are counted down to −12 eV, or −17 for Pb 6s. A shell may have gaps between its marks, so its centre is a mean and needn't be a level. Weight in a distant band can pull a mark far out, and the centre too.", "The shares of the highest filled and the lowest empty state are means over any states that are degenerate with them. Those within 0.3 eV can differ, since a flatter band nearby can outweigh that state.", "The rest of the states lies in shells that aren't named, such as most elements' outer s, or in no orbital, as between the atoms.", "These states are calculated without spin–orbit coupling, which would split Br 4p and Pb 6p.", "The remaining notes are on the crystal's structure and ground state.", "Without spin–orbit coupling, the gap in r²SCAN of a halide of Tl or Pb is typically about 10% too narrow.", "With spin–orbit coupling a gap in r²SCAN is usually too narrow, so it needn't be nearer the real one than the gap without."], "caution": "The crystal's structure or ground state is in some doubt; see the notes after the results.", "values": {"filled_shells": {"Pb 6s": {"electrons_per_atom": 1.9, "centre_eV": -5.07, "lower_mark_eV": -7.1, "upper_mark_eV": -0.5}, "Pb 6p": {"electrons_per_atom": 0.8, "centre_eV": -3.0, "lower_mark_eV": -4.3, "upper_mark_eV": -0.9}, "Br 4p": {"electrons_per_atom": 5.5, "centre_eV": -0.65, "lower_mark_eV": -2.2, "upper_mark_eV": -0.2}, "F 2p": {"electrons_per_atom": 5.6, "centre_eV": -3.08, "lower_mark_eV": -5.1, "upper_mark_eV": -1.7}}, "shares_within_0.3_eV_of_the_valence_band_top_percent": {"Br 4p": 66, "Pb 6s": 18, "F 2p": 14, "Pb 6p": 2, "the rest": 1}, "shares_within_0.3_eV_of_the_conduction_band_bottom_percent": {"Pb 6p": 75, "F 2p": 8, "Pb 6s": 2, "Br 4p": 1, "the rest": 14}, "shares_of_the_highest_filled_state_percent": {"Br 4p": 60, "Pb 6s": 22, "F 2p": 16, "Pb 6p": 1, "the rest": 1}, "shares_of_the_lowest_empty_state_percent": {"Pb 6p": 75, "F 2p": 9, "Pb 6s": 1, "the rest": 15}}, "structure": {"cell": {"a": 16.726, "b": 4.313, "c": 7.861, "beta": 119.78}, "sites": [["Pb", "4i", 0.0211, 0, 0.2735], ["Pb", "4i", 0.2953, 0, 0.765], ["Br", "4i", 0.3571, 0, 0.2588], ["F", "4i", 0.0908, 0, 0.05], ["F", "4i", 0.1933, 0, 0.4206], ["F", "4i", 0.4387, 0, 0.7748]], "relaxed_in": "r²SCAN", "starting_structure": "a calculated one from the Alexandria database"}, "ground_state": {"method": "r²SCAN", "program": "our DFT code", "energy_above_hull_meV_per_atom": 16, "magnetic_order": "none"}, "notes_on_the_results": {"notes": ["The remaining notes are on the crystal's structure and ground state.", "Started from a learned potential's guess instead, DFT relaxes the crystal into another form, with space group C2/m and 20.29 Å³ per atom, which is 4 meV per atom lower."]}, "run_times": {"this_property": ["Our DFT code, r²SCAN single point with density of states (12 atoms, 144 k-points, 1,568-point k-mesh for the density of states): 58 s on 16 vCPUs (Intel Xeon)."]}}